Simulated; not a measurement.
{"formula": "DyP", "space_group": "Fm-3m", "property": "relaxed structure and formation energy", "method": {"name": "r²SCAN", "program": "our DFT code", "known_error": "On compounds of trivalent lanthanides with 4f in the core in our tests, it missed measured volumes by 1.5% and five formation enthalpies by 0.1 eV per atom on average. Its competing phases and elements may have used any of our builds. Put on one zero, their energies agreed within 0.13 meV per atom in nine of ten, but about one magnetic run in fifty ended in another state."}, "notes": ["A learned potential took the relaxation's first steps, and DFT finished it. No distortion of lower symmetry was looked for, except any that an order of spins or orbitals brings, so the crystal may be unstable against one.", "The hull is built from a list of measured and predicted phases of these elements, in the same method. Most of those were relaxed by a learned potential and then loosely by DFT, which in a few left the potential's cell as it was.", "The states at the Fermi level are averaged over about 0.1 eV.", "Our list of phases has no other structure of this formula, so none was compared.", "Dy is calculated as trivalent, with its 4f electrons held in the core, so their moment and levels are left out. Its PAW file is pslibrary's, regenerated with an added f projector that was set by agreement with VASP."], "structure": {"cell": {"a": 5.665}, "sites": [["Dy", "4a", 0, 0, 0], ["P", "4b", 0.5, 0.5, 0.5]], "relaxed_in": "r²SCAN", "before_relaxation": {"source": "a calculated one from the Materials Project", "space_group": "Fm-3m", "cell": {"a": 5.664}, "sites": [["Dy", "4a", 0, 0, 0], ["P", "4b", 0.5, 0.5, 0.5]]}}, "values": {"formation_energy_eV_per_atom": -1.868, "energy_above_hull_meV_per_atom": 0, "band_gap_eV": 0.0, "states_at_fermi_level_per_eV_per_atom": 0.08, "unenhanced_sommerfeld_coefficient_mJ_per_K2_per_mol_of_atoms": 0.19, "density_g_per_cm3": 7.07, "volume_Å3_per_atom": 22.72, "magnetic_order_without_4f_moments": "none", "dimensions_of_bonding": 3, "is_polar": false, "nearest_neighbours_Å": {"Dy–P": 2.83}, "neighbours": {"Dy": "6 P at 2.83 Å [DyP₆ octahedron]", "P": "6 Dy at 2.83 Å"}, "lowest_mixture_of_other_formulas": [{"formula": "Dy6P5", "space_group": "C2/m", "share_of_atoms": 0.786, "formation_energy_eV_per_atom": -1.7, "structure_is_from": "Alexandria"}, {"formula": "DyP2", "space_group": "P2_1/c", "share_of_atoms": 0.214, "formation_energy_eV_per_atom": -1.217, "structure_is_by_analogy": true}], "energy_above_that_mixture_meV_per_atom": -272}, "measured": ["Measured: density 7.107 g/cm³ (X-ray)."], "notes_on_the_results": {"notes": ["Through its 6 P, Dy shares edges with 12 Dy, and corners with 6 Dy (Dy–P–Dy 180°).", "The formation energy is relative to hcp Dy (with weak ferromagnetic 5d moments in r²SCAN; another order or stacking of that metal may lie slightly lower) and black P (measured enthalpies usually start from red P or else from white P, which lies higher).", "The relaxed crystal is itself among the listed phases, one from the Materials Project, and the Materials Project or the COD lists a sample in its space group.", "Formation energies here have false steps from one lanthanide to the next. The energy above the hull mostly cancels these steps. These calculations overstate the lanthanides' contraction.", "No lower state came from starting with parallel spins.", "It has no gap, as the valence and conduction bands overlap, by at least 0.69 eV.", "In r²SCAN the crystal came out without moments, but a metal with much Dy can have a lower state with weak 5d moments, as the element has. Its formation energy, and any height above the hull, would then be slightly too high."]}, "run_times": {"relaxation_and_ground_state": ["The learned potential PET-OMat, first guess at the structure, which DFT may not use (2 atoms): 9 s on 4 vCPUs (Intel Xeon).", "Our DFT code, r²SCAN single point, 4 runs (2 atoms): from 4 s (6×6×6 k-mesh, spin-polarised) to 6 s (11×11×11 k-mesh, spin-polarised, light settings) on 4 vCPUs, summing to 20 s.", "Our DFT code, r²SCAN relaxation, 2 runs (2 atoms, 5 steps): 8 s (17×17×17 k-mesh) and 10 s (2,000 k-points) on 4 vCPUs.", "Our DFT code, r²SCAN single point with band energies, 3 runs (2 atoms, 1,024 k-points): from 4 s (bands at 11 k-points) to 7 s (bands at 467 k-points) on 4 vCPUs (AMD EPYC), summing to 16 s.", "Together these used 4.2 vCPU-minutes."]}}